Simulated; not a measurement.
{"formula": "Ni2PtNpO8", "space_group": "Cmmm", "property": "magnetic ground state among collinear orders", "method": {"name": "r²SCAN+U (U = 2.4 eV on Ni and 1 eV on Np)", "program": "dft", "known_error": "On oxides and halides with a U in our tests, it told rightly whether a magnet has a net moment or is an antiferromagnet in 158 of 184, missed measured ordered moments by 0.3 μB on average, and gave an order to 10 of 11 that really have none."}, "notes": ["The moments are spins alone, and a site's is that within a sphere whose radius is about 0.4 of its atom's shortest bond.", "A label such as O1 counts that element's sites, in the structure's order.", "The values with spin–orbit coupling rest on a further run, with no atom moved and the spins started along c. All the others leave it out. A small change in an actinide's spin doesn't show that the coupling matters little.", "The polarisation is averaged over about 0.1 eV.", "The moments on neptunium are the spins alone, without the orbital moment, which opposes the spin and is usually as large or larger. The real moments on neptunium, and their order, may be quite different, or they may vanish."], "caution": "Some of these results are doubtful; see the notes after them.", "structure": {"cell": {"a": 6.403, "b": 6.705, "c": 6.25}, "sites": [["Ni", "4k", 0, 0, 0.2405], ["Pt", "2b", 0.5, 0, 0], ["Np", "2c", 0.5, 0, 0.5], ["O", "4g", 0.2003, 0, 0], ["O", "4h", 0.1914, 0, 0.5], ["O", "8n", 0, 0.3017, 0.2394]], "relaxed_in": "r²SCAN+U (U = 2.4 eV on Ni and 1 eV on Np)", "starting_structure": "a calculated one from the Alexandria database"}, "values": {"magnetic_order": "ferromagnetic", "kind_of_order_is_decided_in_this_method": true, "net_moment_μB_per_formula_unit": 5.0, "magnetisation_T": 0.43, "site_moments_μB": {"Ni": 1.56, "Pt": 0.12, "Np": 1.12, "O1": 0.26, "O2": -0.07, "O3": -0.06}, "spin_polarisation_at_fermi_level_percent": 99, "whole_band_gap_of_the_insulating_spin_eV": 0.71, "with_spin_orbit": {"sizes_of_spin_moments_μB": {"Ni": 1.56, "Np": 1.03, "O": {"from": 0.05, "to": 0.25}}, "net_spin_moment_μB_per_formula_unit": 4.98}, "without_it_on_the_same_k_points": {"sizes_of_spin_moments_μB": {"Ni": 1.56, "Np": 1.12, "O": {"from": 0.06, "to": 0.26}}, "net_spin_moment_μB_per_formula_unit": 5.0}, "list_of_orders": [{"order": "parallel spins", "energy_meV_per_magnetic_atom": 0}, {"order": "spins opposed in none of the Ni–Ni pairs at 3.01 Å, none at 3.24 Å, none of the Ni–Np pairs at 3.59 Å and half at 3.72 Å", "energy_meV_per_magnetic_atom": 14.3}, {"order": "Ni opposed to Np (spins opposed in none of the Ni–Ni pairs at 3.01 Å, none at 3.24 Å, all of the Ni–Np pairs at 3.59 Å and all at 3.72 Å)", "energy_meV_per_magnetic_atom": 15.9}, {"order": "spins opposed in all of the Ni–Ni pairs at 3.01 Å, all at 3.24 Å, half of the Ni–Np pairs at 3.59 Å and half at 3.72 Å", "energy_meV_per_magnetic_atom": 66}]}, "ground_state": {"method": "r²SCAN+U", "program": "dft", "energy_above_hull_meV_per_atom": 39}, "notes_on_the_results": {"notes": ["By their coarse meshes of k-points, the list's energies can be several meV off.", "This is the lowest state found from 21 collinear starts. The list's distances and energies, per Ni or Np atom, are from rougher runs with fewer k-points, on the structure relaxed from parallel spins. With the two compared states relaxed and with the full k-points, the best other state of short period, with Ni opposed to Np, lies 15.2 meV per Ni or Np atom higher. An order that turns over less often, as with two layers up and two down, or unevenly, as with one spin in four, lies closer to parallel spins, at +13.3 meV per Ni or Np atom with the full k-points, but isn't counted as the best other state. The list leaves out further states, from +18.1 up.", "The electrons with a U may settle in several states, and this is the lowest that a search found in this cell.", "It is a half-metal, with its gap in the minority spin.", "The crystal comes out as a metal with its U, which suits insulators: a U favours moments, and an order of charges or orbitals that would open a gap can be missed."]}}